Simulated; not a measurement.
{"formula": "SnTe3O8", "space_group": "Ia-3", "property": "spin–orbit splittings at the band edges", "method": {"name": "r²SCAN with spin–orbit coupling", "program": "dft", "known_error": "In our tests on 11 semiconductors with no atom heavier than tellurium, r²SCAN's split-off energies were typically 5% under the measured ones (in Carrier and Wei, arXiv:cond-mat/0403409), while its gaps are usually too narrow, and its spin splittings have had only one test against measurement (Sakano et al., arXiv:1205.3005)."}, "notes": ["The bands, and so the gap, were made self-consistent with spin–orbit coupling, with no atom moved.", "The crystal has an inversion, which with time reversal keeps every level twofold, so no band's spins are split.", "The remaining notes are on the crystal's structure and ground state.", "The gap in r²SCAN is typically 20 to 30% too narrow, by our tests."], "structure": {"cell": {"a": 11.256}, "sites": [["Sn", "8a", 0, 0, 0], ["Te", "24d", 0.2024, 0, 0.25], ["O", "16c", 0.1662, 0.1662, 0.1662], ["O", "48e", 0.0674, 0.1391, 0.5966]], "relaxed_in": "r²SCAN", "starting_structure": "a measured one from the Crystallography Open Database"}, "values": {"r²SCAN_gap_without_the_coupling_eV": 3.84, "r²SCAN_gap_with_the_coupling_eV": 3.79, "valence_top_at": "H", "conduction_bottom_at": "H", "valence_spin_splitting_meV": 0, "valence_spin_splitting_coefficient_α_eV_Å": 0, "conduction_spin_splitting_meV": 0, "conduction_spin_splitting_coefficient_α_eV_Å": 0}, "ground_state": {"method": "r²SCAN", "program": "dft", "energy_above_hull_meV_per_atom": 0, "magnetic_order": "none"}, "notes_on_the_results": {"notes": ["Without the coupling, the valence edge at H is a threefold level. With it, the second pair of levels there lies under 1 meV lower than the first, and the third 8.0 meV lower. The closest fit to one threefold level has a split-off energy of 8.0 meV. That doesn't count as a value, since without the coupling another level lies only 153 meV beyond it, and may be among those pairs.", "Without the coupling, the conduction edge isn't a threefold level that lies clear of the other bands, so it gets no split-off energy."]}, "run_times": {"this_property": ["r²SCAN+SOC single point with band energies (48 atoms, 3×3×3 k-mesh, with a search for the band edges over many further k-points): 42 s on 16 vCPUs (AMD EPYC)."]}}